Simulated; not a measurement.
{"formula": "NaCdVO4", "space_group": "Cmcm", "property": "electric field gradients and quadrupole couplings", "method": {"name": "r²SCAN", "program": "dft", "known_error": "In our tests on 74 crystals, 83 quadrupole couplings of various elements lay typically 10% from the measured ones, and within 25% four times in five, though small ones can be far off."}, "notes": ["The gradients are for atoms at rest. Vzz is the tensor's principal value of largest size. A coupling is the size of eQVzz/h, for the isotope's tabulated quadrupole moment Q (Stone, IAEA, INDC(NDS)-0833, 2021). A site's number counts its element's sites in the structure's order.", "The remaining notes are on the crystal's structure and ground state.", "In a chromate or an alkali metal's vanadate, the gap in r²SCAN can be too wide, as four were by 15 to 23% in our tests."], "caution": "Some of these results are doubtful; see the notes after them.", "structure": {"cell": {"a": 5.828, "b": 9.129, "c": 7.034}, "sites": [["Na", "4c", 0, 0.3174, 0.25], ["Cd", "4a", 0, 0, 0], ["V", "4c", 0, 0.6498, 0.25], ["O", "8f", 0, 0.2423, 0.5562], ["O", "8g", 0.242, 0.5373, 0.25]], "relaxed_in": "r²SCAN", "starting_structure": "a calculated one from the Materials Project"}, "values": {"sites": {"Na": {"Vzz_1e21_V_per_m2": -1.68, "asymmetry": 0.51, "Vzz_axis": "along c", "isotope": "23Na", "quadrupole_coupling_size_MHz": 4.21, "highest_NQR_line_MHz": 2.2}, "Cd": {"Vzz_1e21_V_per_m2": 4.68, "asymmetry": 0.75}, "V": {"Vzz_1e21_V_per_m2": -0.72, "asymmetry": 0.08, "isotope": "51V", "quadrupole_coupling_size_MHz": 0.901, "highest_NQR_line_MHz": 0.193}, "O1": {"Vzz_1e21_V_per_m2": 2.75, "asymmetry": 0.02, "isotope": "17O", "quadrupole_coupling_size_MHz": 1.7, "highest_NQR_line_MHz": 0.511}, "O2": {"Vzz_1e21_V_per_m2": -2.18, "asymmetry": 0.98, "isotope": "17O", "quadrupole_coupling_size_MHz": 1.35, "highest_NQR_line_MHz": 0.358}}}, "ground_state": {"method": "r²SCAN", "program": "dft", "energy_above_hull_meV_per_atom": 0, "magnetic_order": "none"}, "notes_on_the_results": {"notes": ["Where the asymmetry is near 1, Vzz's sign and axis say little.", "The remaining notes are on the crystal's structure and ground state.", "Learned potentials relaxed some other structures of this formula and put them higher, and DFT didn't calculate them, so one may still be lower."]}, "run_times": {"this_property": ["r²SCAN single point with electric field gradients (14 atoms, 192 k-points): 11 s on 4 vCPUs (AMD EPYC)."]}}